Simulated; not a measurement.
{"formula": "NaPu(CO3)2", "space_group": "Pmc2_1", "property": "magnetic ground state among collinear orders", "method": {"name": "r²SCAN", "program": "dft", "known_error": "On compounds of Ce, Yb and the actinides in our tests, it told rightly whether a magnet has a net moment or is an antiferromagnet in 29 of 41, and gave moments to 30 of 43 that have no magnetic order."}, "notes": ["The moments are spins alone, and a site's is that within a sphere whose radius is about 0.4 of its atom's shortest bond.", "The values with spin–orbit coupling rest on a further run, with no atom moved and the spins started along c. All the others leave it out. A small change in an actinide's spin doesn't show that the coupling matters little.", "A partly filled 5f shell has several states in r²SCAN, and a calculation can end in one that is up to 0.1 eV per atom above the lowest, with another gap and another ranking of the magnetic orders.", "The moments on plutonium are the spins alone, without the orbital moment, which opposes the spin and is usually as large or larger. The real moments on plutonium, and their order, may be quite different, or they may vanish. With five 5f electrons plutonium's real moment is about 1 μB at most, and with six it is zero, so a larger spin here doesn't mean a larger real moment.", "r²SCAN puts the filled 5f levels of plutonium too high and the empty ones too low, so the real gap may be much wider than r²SCAN's, as it was by 1.5 to 2 eV in our tests of three dioxides.", "The ground state's band edges weren't searched for again with spin–orbit coupling, so its gap with that may be too wide. The ground state's two gaps alone don't show whether spin–orbit coupling has inverted the bands.", "With spin–orbit coupling a gap in r²SCAN is usually too narrow, unless the bands are inverted, so it needn't be nearer the real one than the gap without."], "caution": "Some of these results are doubtful; see the notes after them.", "structure": {"cell": {"a": 5.108, "b": 6.392, "c": 7.092}, "sites": [["Na", "2a", 0, 0.0263, 0], ["Pu", "2b", 0.5, 0.3616, 0.3041], ["C", "2a", 0, 0.4685, 0.9673], ["C", "2b", 0.5, 0.0833, 0.7155], ["O", "2a", 0, 0.354, 0.3823], ["O", "2b", 0.5, 0.2654, 0.6377], ["O", "4c", 0.2208, 0.3806, 0.0034], ["O", "4c", 0.2865, 0.0133, 0.2529]], "relaxed_in": "r²SCAN", "starting_structure": "a guess, made by putting other elements into another crystal's structure, and relaxing or resizing it with learned potentials"}, "values": {"magnetic_order": "ferrimagnetic", "kind_of_order_is_decided_in_this_method": true, "net_moment_μB_per_formula_unit": 0.0, "site_moments_μB": {"Pu": [4.53, -4.53]}, "with_spin_orbit": {"sizes_of_spin_moments_μB": {"Pu": 4.36}}, "without_it_on_the_same_k_points": {"sizes_of_spin_moments_μB": {"Pu": 4.53}}}, "ground_state": {"method": "r²SCAN", "program": "dft", "energy_above_hull_meV_per_atom": 0}, "notes_on_the_results": {"notes": ["By their coarse meshes of k-points, the list's energies can be several meV off.", "Its opposed Pu moments are equal, as in an antiferromagnet, and it counts as ferrimagnetic only because the cell that was calculated lacks the symmetry that relates their sites in the structure that is given. Spins are parallel out to 3.96 Å, and opposed in half of the Pu–Pu pairs at 5.11 Å and in none at 5.83 Å. The pairs that O bridges at over 140° are Pu–O–Pu at 5.11 Å (155°), half opposed.", "This is the lowest state found from 13 collinear starts. The list's distances and energies, per Pu, are from rougher runs with fewer k-points, on the structure relaxed from parallel spins. With the two compared states relaxed and with the full k-points, this state lies 5.7 meV per Pu below parallel spins. The list leaves out further states, from +34 up.", "In its magnetic order, a distortion shifts atoms by up to 0.03 Å, which is averaged out in the structure that is given. Before that averaging, Pu has 10 O at 2.44 to 2.66 Å."]}}